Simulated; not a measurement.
{"material": "amorphous Ta₆₇Si₃₃ oxide", "nominal_atomic_percent": {"O": 70.01, "Si": 9.9, "Ta": 20.09}, "how_its_cells_were_made": "The learned potential PET-MAD-S 1.6 cooled 6 melts of about 100 atoms (starting temperature 4200 to 4500 K) at 92 to 99 K/ps, with its pressure corrected to DFT's, to 45% of their starting temperature, and then to 300 K in a few ps. VASP, in r²SCAN+rVV10 without spin, then relaxed each glass's atoms and volume at 0 K. Springs kept the hot anions from pairing. So fast a quench leaves more disorder than a real glass has, and the composition may really crystallise or unmix.", "cell": "Number 4 of 6. One cell's values scatter about the glass's.", "atoms_in_the_cell": {"O": 70, "Si": 10, "Ta": 20}, "structure": {"method": "A learned potential's quench, last relaxed in r²SCAN+rVV10 by our DFT code.", "cubic_cell_side_angstrom": 11.374, "positions_angstrom": {"O": [[9.95, 0.21, 1.72], [4.94, 4.65, 1.57], [6.34, 9.19, 4.81], [2.68, 4.4, 8.19], [9.39, 10.44, 10.96], [6.61, 8.96, 10.92], [3.91, 9.84, 0.42], [0.0, 5.96, 9.57], [0.42, 8.49, 10.63], [10.66, 7.64, 2.34], [1.83, 10.42, 5.71], [0.21, 2.15, 2.32], [2.83, 6.45, 9.68], [9.47, 7.98, 9.31], [0.02, 8.92, 7.98], [4.86, 9.63, 6.95], [11.27, 7.95, 4.85], [5.32, 0.12, 2.03], [3.18, 9.3, 3.11], [5.27, 7.77, 9.04], [11.13, 3.17, 4.99], [0.72, 10.75, 9.82], [5.97, 1.14, 6.81], [7.2, 0.48, 11.08], [6.22, 6.74, 4.07], [1.42, 10.98, 0.88], [3.84, 6.67, 2.76], [2.62, 3.38, 1.8], [3.3, 4.14, 10.79], [5.0, 0.09, 10.36], [2.96, 9.23, 9.25], [7.96, 6.92, 2.18], [0.02, 4.92, 2.95], [9.79, 5.57, 0.5], [2.25, 8.16, 6.83], [7.0, 6.28, 10.42], [6.97, 0.27, 4.26], [9.56, 4.09, 6.48], [0.04, 10.02, 3.31], [9.13, 1.83, 0.08], [7.92, 6.05, 7.92], [4.08, 6.46, 6.9], [7.16, 3.34, 10.5], [6.63, 4.1, 3.62], [4.35, 3.3, 6.54], [8.9, 8.89, 3.77], [4.74, 2.34, 0.51], [9.67, 10.95, 8.35], [8.72, 3.97, 1.95], [7.24, 1.93, 2.25], [7.9, 10.62, 6.55], [1.96, 0.67, 3.38], [11.13, 3.47, 0.05], [5.01, 2.29, 8.91], [5.11, 5.03, 9.13], [4.47, 0.06, 4.9], [9.09, 4.58, 9.55], [10.62, 6.33, 6.91], [1.33, 5.52, 0.71], [8.68, 2.64, 4.34], [4.82, 7.2, 0.24], [10.52, 10.32, 5.95], [2.24, 8.07, 0.6], [7.65, 10.79, 1.7], [9.5, 5.73, 4.25], [9.55, 1.36, 6.43], [1.47, 5.19, 5.72], [3.95, 4.72, 4.55], [5.78, 8.85, 2.08], [6.79, 3.56, 7.62]], "Si": [[9.68, 2.71, 5.6], [5.96, 7.51, 10.49], [10.51, 8.69, 3.58], [3.53, 4.97, 9.43], [9.41, 11.15, 6.76], [7.83, 3.17, 3.09], [5.52, 2.58, 7.36], [8.77, 0.25, 0.55], [3.89, 3.68, 0.85], [6.75, 0.45, 2.7]], "Ta": [[2.01, 9.75, 10.81], [10.89, 5.08, 5.38], [7.04, 4.83, 9.07], [10.44, 9.73, 9.55], [5.83, 1.81, 10.49], [3.22, 4.9, 6.39], [3.89, 8.13, 1.66], [3.92, 8.3, 7.81], [0.62, 9.04, 6.27], [0.37, 0.23, 2.25], [7.08, 8.27, 3.38], [9.73, 6.3, 8.55], [5.17, 5.32, 3.36], [9.6, 6.06, 2.3], [6.14, 10.84, 5.84], [1.26, 6.69, 10.72], [2.92, 10.75, 4.24], [5.79, 10.44, 0.41], [0.77, 3.82, 1.67], [9.27, 3.71, 11.33]]}}, "density": {"method": "The volume that VASP's r²SCAN+rVV10 gave after the learned potential's quench.", "known_error": "It was 4% from the measured density (root mean square) in 45 oxide glasses and dense films.", "g_per_cm3": 5.66}, "thermal_conductivity": {"method": "Calculated by the harmonic theory of Allen and Feldman, in r²SCAN+rVV10 without spin, by our plane-wave PAW DFT code. That relaxed the cell's atoms again at its volume, to 0.003 eV/Å, and found its force constants by perturbation theory, at 500 eV and Γ. They were interpolated to 4×4×4 wavevectors, with the long-ranged forces of the Born charges. A mode's diffusivity sums its couplings to the others by the heat flux, and we gave that sum's delta function a Gaussian's standard deviation of 1.2 meV, which is four spacings of the lower half of the modes. The modes have Bose–Einstein statistics, and the structure is frozen at every temperature. Anharmonicity, the long free paths of sound waves, any electrons' heat and a film's interfaces are left out.", "known_error": "It usually reads low, and it failed its check on films. For about 55 bulk oxide glasses at room temperature, it gave a median 0.8 of the measured value, and 0.65 to 1.1 for eight in ten. About a quarter of those were measured as diffusivities, which we multiplied by our own heat capacities. For 19 oxide and nitride films the median was 0.8 too, but that range was 0.5 to 1.6, and it predicted the changes between one laboratory's films no better than assuming none. In–Zn and In–Ga–Zn oxides read 0.45 to 0.75, and no oxide of Hf or Zr could be checked. Other temperatures are nearly unchecked, and the cold values can be much lower still, as Si₃N₄'s was at 100 K.", "cautions": ["Some of these results are doubtful; see the notes after them."], "at_300_k_w_per_m_k": 0.572, "along_x_y_and_z_at_300_k_w_per_m_k": [0.576, 0.572, 0.568], "by_temperature_w_per_m_k": {"100 K": 0.304, "150 K": 0.404, "200 K": 0.475, "250 K": 0.53, "300 K": 0.572, "400 K": 0.631, "500 K": 0.669, "600 K": 0.693}, "notes_on_the_results": {"cautions": ["In this cell, some interpolated modes away from Γ are imaginary, and are left out."]}}, "dielectric_response": {"method": "Perturbation theory in r²SCAN+rVV10 by our DFT code, on a shifted 2×2×2 mesh, with the ions' part from the harmonic modes at Γ. One soft mode can dominate that part in a cell.", "known_error": "These weren't themselves checked against measurements. In 356 oxide cells both constants were a median 2% above those of a method in VASP, whose static constant erred by about 25% against measured oxides. That one was 1.6 to 1.8 times too high for five of nine films with much La or Zr, and only 0.4 to 0.6 of the four highest measured constants, those of Nb₂O₅, SrTa₂O₆, LaLuO₃ and a bismuth borate.", "electronic_dielectric_constant": 3.44, "static_dielectric_constant": 11.2, "mean_born_charges_e": {"O": -2.21, "Si": 3.94, "Ta": 5.77}}, "run_times": ["r²SCAN+rVV10 relaxation, perturbation theory with a field and Allen–Feldman sums in our DFT code (100 atoms): 510 s on 16 vCPUs (AMD EPYC)."]}